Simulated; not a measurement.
{"formula": "Al2AmTe4", "space_group": "P4/nbm", "property": "effective masses", "method": {"name": "r²SCAN+rVV10 without spin–orbit coupling or phonons, as the bare bands' conductivity masses, averaged over each edge's carriers at 300 K", "program": "The DFT code and BoltzTraP2 26.3.1"}, "notes": ["A carrier's mass is the harmonic mean over directions.", "The distance to the next band is the least at one k-point, among the states within 0.1 eV of the edge.", "A density-of-states mass is that of one band with both spins which would hold as many carriers.", "Spin–orbit coupling splits a degenerate valence top, and can make the holes' density-of-states mass lighter.", "The moments are held in their order, which a real crystal may have lost at 300 K. Another order, even of nearly the same energy, can halve or double a heavy mass.", "In reality an actinide's 5f bands are much changed by spin–orbit coupling and by correlation, which are left out, so the figures for any edge that is made of them are only a rough guide.", "The remaining notes are on the crystal's structure and ground state.", "Nearly all the compounds of Am from which the hull is built are copies of like elements' compounds, so a missing competing phase is likelier than usual.", "A partly filled 5f shell has several states in r²SCAN, and a calculation can end in one that is up to 0.1 eV per atom above the lowest, with another gap and another ranking of the magnetic orders. In our tests against measurement, r²SCAN bound trivalent americium too weakly, by about 0.8 eV for each Am atom, and tetravalent by 0.4. So it can make americium divalent where it really isn't.", "The ground state's moments on americium are the spins alone, without the orbital moments that spin–orbit coupling brings. In trivalent americium, the usual kind, the orbital moment cancels the spin, so americium may really have no moment.", "With spin–orbit coupling a gap in r²SCAN+rVV10 is usually too narrow, so it needn't be nearer the real one than the gap without.", "r²SCAN+rVV10 can choose the wrong magnetic order, or give one to a crystal that really has none."], "caution": "Some of these results are doubtful; see the notes after them.", "structure": {"origin_choice": 2, "cell": {"a": 8.125, "c": 6.72}, "sites": [["Al", "2c", 0.75, 0.25, 0], ["Al", "2d", 0.75, 0.25, 0.5], ["Am", "2a", 0.25, 0.25, 0], ["Te", "8m", 0.0735, 0.9265, 0.2486]], "relaxed_in": "r²SCAN+rVV10", "starting_structure": "a guess, made by putting other elements into another crystal's structure, with its cell estimated from like compounds, by learned potentials and a fit to DFT's volumes"}, "values": {"electron_mass_mₑ": 0.25, "electron_masses_by_direction_mₑ": {"in the ab plane": 0.28, "along c": 0.2}, "electron_density_of_states_mass_mₑ": 0.15, "effective_density_of_conduction_states_at_300_K_per_cm3": 1.5e+18, "conduction_bottom_at": "Γ", "distance_to_the_next_conduction_band_of_its_spin_eV": 0.82, "distance_to_the_conduction_bottom_of_the_other_spin_eV": 0.21, "hole_mass_mₑ": 3.7, "hole_masses_by_direction_mₑ": {"in the ab plane": 3.0, "along c": 6.4}, "hole_density_of_states_mass_mₑ": 3.6, "effective_density_of_valence_states_at_300_K_per_cm3": 1.7e+20, "valence_top_at": "M", "distance_to_the_next_valence_band_of_its_spin_eV": 0.0, "distance_to_the_valence_top_of_the_other_spin_eV": 1.41}, "ground_state": {"method": "r²SCAN+rVV10", "program": "dft", "energy_above_hull_meV_per_atom": 0, "magnetic_order": "ferromagnetic", "kind_of_order_is_decided_in_this_method": false}, "notes_on_the_results": {"notes": ["Spin–orbit coupling, which is left out, takes much of r²SCAN+rVV10's gap, so the real masses may be far from these, and even several times lighter.", "Two bands of one spin meet at the valence top, to within 5 meV.", "The gap of these bands, 0.21 eV, is well under HSE06's, 1.10, so a light band's mass is probably too light.", "The remaining notes are on the crystal's structure and ground state.", "The magnetic order is undecided, since the lowest states are too close to rank with confidence.", "The gap depends on the order: in r²SCAN+rVV10 and on the same k-points, another state, with opposed spins and no net moment, has a gap that is 0.16 eV wider.", "In r²SCAN+rVV10, a gap as narrow as this crystal's is often half the real one, or less."], "on_the_method": {"known_error": "We have no test on magnets or on bands as narrow as its holes', whose masses depend strongly on the functional, and whose real carriers often hop as small polarons."}}, "run_times": {"this_property": ["r²SCAN+rVV10 single point with band energies, 6 runs (14 atoms, 128 k-points, spin-polarised): from 40 s (bands at 125 k-points) to 2.3 min (bands at 320 k-points) on 16 vCPUs, summing to 7.9 min.", "BoltzTraP2, band interpolation and Boltzmann transport (14 atoms, 16 bands, 355 irreducible k-points): 13 s on 4 vCPUs (Intel Xeon).", "Together these used 2.1 vCPU-hours."]}}